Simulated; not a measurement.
{"series": "Defects on Sb's site in GaSb, at a charge of 0, as scatterers of heat", "what_changes": "the guest", "about": "These values are gathered from the members' own records, and the series may have further members that aren't given here. A pair of members is compared in the methods that have both. The methods disagree on it if two put it in opposite orders, each by more than any stated margin, and it's otherwise too close to tell if one is within that margin. Signs are counted likewise. A percentage is null where the mean size is within the margin. Agreement between methods doesn't show that they're right.", "quantities": [{"quantity": "the thermal resistivity that 1e20 defects per cm³ add at 300 K, in m K/kW", "methods_and_checks": ["Each value is from VASP's force constants in that method, our T-matrix for one defect, and phono3py's Boltzmann equation, with our own sum over the three lowest branches. HSE06 and PBEsol take part of their force constants from r²SCAN, so the three aren't independent. Scattering by free carriers is left out, and for dopants that give them the measured added resistivity is typically four times r²SCAN's. For other impurities r²SCAN's is typically off by a factor of 1.6, either way. Both missed our pass mark of 1.5. Defects nearly always lower the conductivity, so the tally of signs says little here."]}, {"quantity": "the fall in the conductivity, as a mean over directions, at 300 K with 1e20 defects per cm³, in per cent", "methods_and_checks": ["Each value is from VASP's force constants in that method, our T-matrix for one defect, and phono3py's Boltzmann equation, with our own sum over the three lowest branches. HSE06 and PBEsol take part of their force constants from r²SCAN, so the three aren't independent. Scattering by free carriers is left out, and for dopants that give them the measured added resistivity is typically four times r²SCAN's. For other impurities r²SCAN's is typically off by a factor of 1.6, either way. Both missed our pass mark of 1.5. Defects nearly always lower the conductivity, so the tally of signs says little here."]}, {"quantity": "the guest's mean stiffness against being moved alone, as a change in per cent from that of the atom that it replaces", "methods_and_checks": ["Each value is from VASP's force constants in that method, our T-matrix for one defect, and phono3py's Boltzmann equation, with our own sum over the three lowest branches. HSE06 and PBEsol take part of their force constants from r²SCAN, so the three aren't independent. Scattering by free carriers is left out, and for dopants that give them the measured added resistivity is typically four times r²SCAN's. For other impurities r²SCAN's is typically off by a factor of 1.6, either way. Both missed our pass mark of 1.5."]}]}